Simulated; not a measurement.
{"formula": "Na2LaNpO6", "space_group": "P2_1/c", "property": "electric field gradients and quadrupole couplings", "method": {"name": "r²SCAN", "program": "dft", "known_error": "In our tests on 74 crystals, 83 quadrupole couplings of various elements lay typically 10% from the measured ones, and within 25% four times in five, though small ones can be far off."}, "notes": ["The gradients are for atoms at rest. Vzz is the tensor's principal value of largest size. A coupling is the size of eQVzz/h, for the isotope's tabulated quadrupole moment Q (Stone, IAEA, INDC(NDS)-0833, 2021). A site's number counts its element's sites in the structure's order. The gradients are calculated with harder PAW data than usual, which can change the gradients at elements other than Np by about a tenth.", "Spin–orbit coupling is left out, which can move the gradients at and beside Np. In our tests it moved some heavy elements' by next to nothing, and Bi's in Bi₂Se₃ by over half.", "The remaining notes are on the crystal's structure and ground state.", "Where empty 5f levels set the gap, that in r²SCAN can be far narrower than a hybrid functional's, and we haven't tested it against measurement.", "With spin–orbit coupling a gap in r²SCAN is usually too narrow, so it needn't be nearer the real one than the gap without."], "caution": "Some of these results are doubtful; see the notes after them.", "structure": {"cell": {"a": 5.788, "b": 6.012, "c": 10.167, "beta": 124.61}, "sites": [["Na", "4e", 0.2359, 0.0416, 0.7411], ["La", "2a", 0, 0, 0], ["Np", "2d", 0.5, 0, 0.5], ["O", "4e", 0.1615, 0.1682, 0.4518], ["O", "4e", 0.2674, 0.7195, 0.4289], ["O", "4e", 0.3853, 0.0621, 0.2744]], "relaxed_in": "r²SCAN", "starting_structure": "a calculated one from the Alexandria database"}, "values": {"sites": {"Na": {"Vzz_1e21_V_per_m2": -0.83, "asymmetry": 0.28, "isotope": "23Na", "quadrupole_coupling_size_MHz": 2.08, "highest_NQR_line_MHz": 1.05}, "La": {"Vzz_1e21_V_per_m2": -8.77, "asymmetry": 0.9, "isotope": "139La", "quadrupole_coupling_size_MHz": 43.7, "highest_NQR_line_MHz": 8.54}, "Np": {"Vzz_1e21_V_per_m2": 10.9, "asymmetry": 0.36, "Vzz_axis": "at 45° to its shortest bond (to O)"}, "O1": {"Vzz_1e21_V_per_m2": 3.06, "asymmetry": 0.24, "isotope": "17O", "quadrupole_coupling_size_MHz": 1.89, "highest_NQR_line_MHz": 0.562}, "O2": {"Vzz_1e21_V_per_m2": 3.07, "asymmetry": 0.21, "isotope": "17O", "quadrupole_coupling_size_MHz": 1.9, "highest_NQR_line_MHz": 0.564}, "O3": {"Vzz_1e21_V_per_m2": 3.04, "asymmetry": 0.15, "isotope": "17O", "quadrupole_coupling_size_MHz": 1.88, "highest_NQR_line_MHz": 0.561}}}, "ground_state": {"method": "r²SCAN", "program": "dft", "energy_above_hull_meV_per_atom": 53, "magnetic_order": "none"}, "notes_on_the_results": {"notes": ["Where the asymmetry is near 1, Vzz's sign and axis say little."]}, "run_times": {"this_property": ["r²SCAN single point with electric field gradients (20 atoms, 140 k-points, 800 eV cutoff): 34 s on 16 vCPUs (Intel Xeon)."]}}